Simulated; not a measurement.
{"series": "Loss of X from ZrMeX3 as a radical, in the gas", "what_changes": "the ligand X", "about": "These values are gathered from the members' own records, and the series may have further members that aren't given here. A pair of members is compared in the methods that have both. The methods disagree on it if two put it in opposite orders, each by more than any stated margin, and it's otherwise too close to tell if one is within that margin. Signs are counted likewise. A percentage is null where the mean size is within the margin. Agreement between methods doesn't show that they're right.", "quantities": [{"quantity": "the reaction's enthalpy at 298 K, in kJ/mol", "methods_and_checks": ["Single points, in Gaussian bases, on PBE0-D3(BJ) structures, with shared vibrational and spin–orbit terms. CCSD(T) is in a triple-zeta basis, with MP2's correction to quadruple zeta. A member may never have been made. The check that follows covers only the members that are marked as within it. On 30 measured transition metals' bond enthalpies (nearly all to F, Cl or methyl, and none of them to Zr or Hf), ωB97M-V is off by a mean of 18 kJ/mol (4.8%), and passes the marks that were set beforehand."], "members": [{"member": "ZrMeCl3 (X = Cl)", "ωB97M-V": 496.8, "PBE0-D3(BJ)": 494.4, "r²SCAN-D4": 501.6, "ωB97M(2)": 495.9, "CCSD(T)": 493.6}, {"member": "ZrMe(NMe2)3 (X = NMe2, dimethylamido)", "ωB97M-V": 380.0, "PBE0-D3(BJ)": 361.6, "r²SCAN-D4": 350.9, "ωB97M(2)": 384.5, "CCSD(T)": 385.4}, {"member": "ZrMe(OMe)3 (X = OMe, methoxo)", "ωB97M-V": 488.4, "PBE0-D3(BJ)": 470.9, "r²SCAN-D4": 467.7, "ωB97M(2)": 493.5, "CCSD(T)": 498.9}], "agreement": {"margin": 4.0, "all methods": {"on_each_member's_sign": {"agree": 3, "disagree": 0}, "on_each_pair's_order": {"agree": 2, "disagree": 1}}, "PBE0-D3(BJ) against ωB97M-V": {"on_each_member's_sign": {"agree": 3, "disagree": 0}, "on_each_pair's_order": {"agree": 3, "disagree": 0}, "mean_difference": -12.8, "mean_absolute_difference_as_percent_of_the_mean_size": 2.8, "mean_absolute_difference_in_changes_between_members_as_percent_of_their_mean_size": 13.7}, "r²SCAN-D4 against ωB97M-V": {"on_each_member's_sign": {"agree": 3, "disagree": 0}, "on_each_pair's_order": {"agree": 3, "disagree": 0}, "mean_difference": -15.0, "mean_absolute_difference_as_percent_of_the_mean_size": 4.0, "mean_absolute_difference_in_changes_between_members_as_percent_of_their_mean_size": 29.0}, "ωB97M(2) against ωB97M-V": {"on_each_member's_sign": {"agree": 3, "disagree": 0}, "on_each_pair's_order": {"agree": 2, "disagree": 0, "too_close_to_tell": 1}, "mean_difference": 2.9, "mean_absolute_difference_as_percent_of_the_mean_size": 0.8, "mean_absolute_difference_in_changes_between_members_as_percent_of_their_mean_size": 5.1}, "CCSD(T) against ωB97M-V": {"on_each_member's_sign": {"agree": 3, "disagree": 0}, "on_each_pair's_order": {"agree": 2, "disagree": 1}, "mean_difference": 4.23, "mean_absolute_difference_as_percent_of_the_mean_size": 1.4, "mean_absolute_difference_in_changes_between_members_as_percent_of_their_mean_size": 11.7}}}, {"quantity": "the length of the bond that breaks, in Å", "methods_and_checks": ["Relaxed in PBE0-D3(BJ), in the DFT code. On 33 measured gas-phase bond lengths, PBE0-D3(BJ) is off by a mean of 0.009 Å (0.5%), and passes the marks that were set beforehand."], "members": [{"member": "ZrMeCl3 (X = Cl)", "PBE0-D3(BJ)": 2.329}, {"member": "ZrMe(NMe2)3 (X = NMe2, dimethylamido)", "PBE0-D3(BJ)": 2.035}, {"member": "ZrMe(OMe)3 (X = OMe, methoxo)", "PBE0-D3(BJ)": 1.92}]}]}